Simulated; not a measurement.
{"formula": "CuScS2", "space_group": "C2/m", "property": "band gap", "method": {"name": "HSE06, without phonons or spin–orbit coupling, but for the values that name the coupling", "program": "dft", "known_error": "In our tests on 80 compounds of Cu or Ag, HSE06 missed the measured gap by 0.35 eV on average, and was usually too narrow."}, "notes": ["Coordinates of k are in the reciprocal axes of the conventional cell."], "caution": "The crystal's structure or ground state is in some doubt; see the notes after the results.", "values": {"band_gap_eV": 1.75, "gap_type": "indirect", "valence_top_at": "Γ", "conduction_bottom_at": "zone-boundary point k = (0.5, 0.5, −0.5)", "least_direct_gap_eV": 1.97, "least_direct_gap_at": "Γ", "band_gap_with_spin_orbit_eV": 1.74}, "measured": ["Measured on ScCuS2 (P3m1): band gap 2.05 eV (powder, diffuse reflection spectroscopy).", "Measured on ScCuS2 (P3m1): smallest direct gap 2.3 eV (optical absorption)."], "structure": {"cell": {"a": 12.903, "b": 3.701, "c": 6.491, "beta": 102.91}, "sites": [["Cu", "4i", 0.0454, 0, 0.1993], ["Sc", "4i", 0.2647, 0, 0.2538], ["S", "4i", 0.1316, 0, 0.8805], ["S", "4i", 0.3621, 0, 0.6422]], "relaxed_in": "r²SCAN", "starting_structure": "a calculated one from the Alexandria database"}, "ground_state": {"method": "r²SCAN", "program": "dft", "energy_above_hull_meV_per_atom": 28, "band_gap_eV": 0.95, "magnetic_order": "none"}, "notes_on_the_results": {"notes": ["The gap with spin–orbit coupling is HSE06's, less the 0.01 eV that the coupling takes from the gap in r²SCAN on this structure.", "The remaining notes are on the crystal's structure and ground state.", "The crystal lies 28 meV per atom above another structure of this formula, a measured one (COD 1527295) in space group P3m1."]}, "run_times": {"this_property": ["HSE06 single point with band energies (8 atoms, 120 k-points, bands at 3 k-points): 15 s on 16 vCPUs (AMD EPYC).", "r²SCAN+SOC single point with band energies (8 atoms, 120 k-points, with a search for the band edges over many further k-points): 8 s on 16 vCPUs (AMD EPYC).", "Together these used 6.1 vCPU-minutes.", "Of these, the runs added for a study of the band edges with spin–orbit coupling (methods run: r²SCAN+SOC) used 2.1 vCPU-minutes.", "A calculation may also rest on runs that weren't added for it."]}}